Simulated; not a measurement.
{"formula": "CsScPuBr6", "space_group": "P312", "property": "Bader charges", "method": {"name": "r²SCAN+U (U = 1 eV on Pu), with Bader's analysis of the density", "program": "our DFT code", "known_error": "In our tests on over 100 crystals, our DFT code's and VASP's mean charges of an element differed by 0.01 e in the median, and by about 0.3 e at most, in perchlorates, where our DFT code's match a calculation with all the electrons."}, "notes": ["A Bader charge is not an oxidation state: in a salt it's usually smaller, and in an alloy it also counts how the atoms share the space.", "Our own script averages the atoms' charges, and gives any maximum of the density on a bond between two like atoms of a non-metal or metalloid to those atoms.", "The values leave out spin–orbit coupling.", "The remaining notes are on the crystal's structure and ground state.", "An order of f orbitals can distort a crystal far more here than it really does.", "r²SCAN+U can choose the wrong magnetic order, or give one to a crystal that really has none."], "caution": "The crystal's structure or ground state is in some doubt; see the notes after the results.", "structure": {"cell": {"a": 7.302, "c": 8.19}, "sites": [["Cs", "1a", 0, 0, 0], ["Sc", "1d", "1/3", "2/3", 0.5], ["Pu", "1f", "2/3", "1/3", 0.5], ["Br", "6l", 0.0283, 0.3763, 0.3047]], "relaxed_in": "r²SCAN+U (U = 1 eV on Pu)", "starting_structure": "a calculated one from the Alexandria database"}, "values": {"mean_charges_e": {"Cs": 0.89, "Sc": 1.83, "Pu": 1.68, "Br": -0.73}, "mean_basin_volumes_Å3": {"Cs": 40.5, "Sc": 11.2, "Pu": 23.9, "Br": 41.7}}, "ground_state": {"method": "r²SCAN+U", "program": "our DFT code", "energy_above_hull_meV_per_atom": 19, "magnetic_order": "ferromagnetic", "kind_of_order_is_decided_in_this_method": false}, "notes_on_the_results": {"notes": ["The basins leave out 14% of the cell, where the density is under 0.001 electrons per bohr³.", "The remaining notes are on the crystal's structure and ground state.", "The ground state's moments on plutonium are the spins alone, without the orbital moments that spin–orbit coupling brings. The real moments on plutonium, and their order, may be quite different, or they may vanish.", "The magnetic order is undecided, since the lowest states are too close to rank with confidence.", "An order of the f orbitals strains the crystal by up to 1.5% and shifts atoms by up to 0.07 Å, which is averaged out in the structure that is given."]}, "run_times": {"this_property": ["Our DFT code, r²SCAN+U single point with Bader charges (9 atoms, 144 k-points, spin-polarised): 76 s on 16 vCPUs (Intel Xeon)."]}}